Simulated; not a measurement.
{"formula": "La3Ni2P2N3", "space_group": "I4/mmm", "property": "optical response and colour of a metal", "method": {"name": "r²SCAN", "program": "dft", "known_error": "In our tests on 21 metals, its reflectance near 633 nm missed the measured one by 4 percentage points in the median, but by 19 to 28 in copper, TiN and AuAl₂, and in an earlier test by 38 in VN."}, "notes": ["The spectrum is that of independent particles, without local fields or spin–orbit coupling. The free electrons' damping isn't calculated, but taken as 0.1 eV. The transitions between bands are smeared by 0.1 eV, and their lifetimes, which would smooth peaks and dips, are left out.", "A reflectance is a flat surface's at normal incidence, and the colour is that of its mirror reflection in daylight. They and ε are means over polarisations. The film is free-standing and has that mean ε, and the sunlight is AM1.5G. The sphere is far smaller than the wavelength, and a value for a range is a mean over photon energy. The dip is the lowest clear local minimum from 390 to 750 nm, and its place is only rough.", "r²SCAN misplaces the f levels of La, so the transitions from or to them are unreliable.", "The lowest plasmon is taken as the first energy at which ε₁ rises through zero with an ε₂ under 2, or under 5 if that zero is sharp. The strongest peak of energy loss can lie far higher. Over 8 eV ε₁ often grazes zero, so the plasmon can be many eV wide, and another zero could have counted. Its energy hasn't been tested against measurement."], "structure": {"cell": {"a": 3.803, "c": 21.396}, "sites": [["La", "2a", 0, 0, 0], ["La", "4e", 0, 0, 0.3766], ["Ni", "4d", 0, 0.5, 0.25], ["P", "4e", 0, 0, 0.1951], ["N", "2b", 0, 0, 0.5], ["N", "4e", 0, 0, 0.1152]], "relaxed_in": "r²SCAN", "starting_structure": "a guess, made by putting other elements into another crystal's structure, and relaxing or resizing it with learned potentials"}, "values": {"unscreened_plasma_energy_of_free_electrons_eV": 3.14, "least_unscreened_plasma_energy_over_polarisations_eV": 1.19, "polarisation_of_plasmon_and_onset": "across c", "lowest_plasmon_eV": 12.85, "interband_onset_eV": null, "reflectance_percent": {"450 nm": 32, "550 nm": 30, "633 nm": 30, "650 nm": 28}, "permittivity_at_633_nm": {"ε1": 9.6, "ε2": 9.9}, "dip_in_reflectance": {"wavelength_nm": 710, "reflectance_percent": 23}, "interband_ε2": {"0.5 eV": 4.2, "0.75 eV": 7.6, "1 eV": 9.1, "1.25 eV": 5.1, "1.5 eV": 4.8, "2 eV": 10, "3 eV": 8.0, "5 eV": 5.3}, "colour_CIELAB": {"L*": 62, "a*": 2, "b*": -2, "C*": 3}, "sunlight_absorbed_by_an_opaque_piece_percent": 63, "daylight_through_a_10_nm_film_percent": 47, "width_of_hyperbolic_range_eV": 0.13, "absorption_of_a_small_sphere_in_water_um2_per_um3": {"400 to 700 nm": 10, "700 to 1350 nm": 12}, "mean_interband_ε2_from_800_to_2500_nm": 6.6}, "ground_state": {"method": "r²SCAN", "program": "dft", "energy_above_hull_meV_per_atom": 0, "magnetic_order": "none"}, "notes_on_the_results": {"notes": ["The free electrons' plasma energy is 3.14 eV (3.8 across c and 1.2 along c). The plasmon is given for light polarised across c, where the crystal conducts best. That polarisation's ε₁ first rises through zero at 1.62 eV, but with an ε₂ of 3.5 that is too damped to count as a plasmon. With such a loss a zero counts only if its width is under a fifth of its energy, and this one's width is 0.50 eV. The lowest zero that is sharp, or has little loss, is the plasmon at 12.85 eV.", "Up to 8 eV, the mean ε₂ of the transitions between bands has local peaks of 13 at 0.9 eV, 9.9 at 2.0 eV, 9.2 at 3.2 eV and 8.3 at 6.2 eV. For light polarised across c, the ε₂ of the transitions between bands is already over 1 at 0.3 eV, the lowest energy that is looked at, so no onset is given. A clear window, in which it stays under 1 just above the plasmon, is looked for only where the plasmon lies under 5 eV.", "At 633 nm, by axis, ε is 5.3 + 2.4i across c and 18 + 25i along c. Depending on the polarisation, it reflects 18% across c and 53% along c, a contrast of 34 points by the unrounded values.", "Between 0.5 and 5 eV, a small sphere of it in water absorbs with its most prominent peak at 1.59 eV, where its cross-section for each volume is 18 μm² per μm³ and ε is −0.42 + 4.1i for the polarisation that absorbs most. By 5 eV that cross-section has risen further, to 35. The sphere's plasmon needs ε₁ near −3.5 and a small ε₂.", "From 0.56 eV to 0.69 eV the crystal is hyperbolic: ε₁ is negative for one polarisation and positive for another, and in both larger in size than ε₂. The loss matters least at 0.65 eV, where ε is −15 + 7.9i across c and 8.8 + 4.4i along c. Its lower end is set by the positive ε₁, and just beyond it ε is 6.4 + 6.6i along c. Its upper end is set by the negative ε₁, and just beyond it ε is −8.1 + 9.2i across c."]}, "run_times": {"this_property": ["r²SCAN single point with independent-particle optics (10 atoms, 400 k-points, 94 empty bands): 54 min on 4 vCPUs (AMD EPYC)."]}}